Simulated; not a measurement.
{"formula": "Zr3Au2Ga4", "space_group": "C2/m", "property": "Mössbauer parameters", "of": {"nucleus": "197Au"}, "method": {"name": "r²SCAN", "program": "dft", "known_error": "Those of linear gold(I) were 11 to 38% too small, and those of square-planar gold(III) up to 1.9 mm/s off, most of all where the measured one is near zero."}, "notes": ["Spin–orbit coupling is left out, which can move the gradients at and beside Au. In our tests it moved some heavy elements' by next to nothing, and Bi's in Bi₂Se₃ by over half.", "The line was fitted to shifts from −1.47 to +2.45 mm/s, so one outside that range may be further off."], "values": {"sites": {"Au": {"isomer_shift_mm_per_s": null, "quadrupole_splitting_mm_per_s": 1.44, "Vzz_1e21_V_per_m2": 13.6, "asymmetry": 0.04, "Vzz_axis": "at 79° to its shortest bond (to Ga)"}}}, "structure": {"cell": {"a": 10, "b": 4.369, "c": 8.238, "beta": 115.41}, "sites": [["Zr", "2a", 0, 0, 0], ["Zr", "4i", 0.3443, 0, 0.3232], ["Au", "4i", 0.3653, 0, 0.7028], ["Ga", "4i", 0.0684, 0, 0.4013], ["Ga", "4i", 0.2775, 0, 0.9468]], "relaxed_in": "r²SCAN", "starting_structure": "a calculated one from the Alexandria database"}, "ground_state": {"method": "r²SCAN", "program": "dft", "energy_above_hull_meV_per_atom": 46, "magnetic_order": "none"}, "notes_on_the_results": {"notes": ["The parameters are for atoms at rest. Velocities are for the γ ray of 77.3 keV. The splitting has the sign of eQVzz, for the ground level's tabulated quadrupole moment Q of +547 mb (Stone, IAEA, INDC(NDS)-0833, 2021).", "At Au the isomer shift comes out as +3.75 mm/s.", "By Löwdin's projections in the DFT code, Au's d orbitals hold 9.51 electrons, and dxy + dx²−y² − (dxz + dyz)/2 − dz² is −0.08, with z along the axis of Vzz. These counts move charge from anions to cations, so they compare only between sites with like neighbours, and to about 0.03 electron. A positive imbalance makes Vzz more positive, but uneven p orbitals, which aren't counted, often outweigh it.", "The isomer shift is against a source in Pt, from the density at the nucleus by a straight line that is fitted to the measured shifts of 12 sites. It misses those by nearly a fifth of their range, so the shift isn't given as a value."]}, "run_times": {"this_property": ["r²SCAN single point with electric field gradients (9 atoms, 2,673 k-points): 40 s on 16 vCPUs (Intel Xeon).", "r²SCAN single point with electric field gradients on a coarser k-mesh as a check (9 atoms, 1,344 k-points): 57 s on 4 vCPUs (Intel Xeon).", "r²SCAN single point (9 atoms, 576 k-points): 19 s on 16 vCPUs (AMD EPYC).", "Together these used 20 vCPU-minutes."]}}